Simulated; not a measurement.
{"material": "RuSb on GaN(10-10)", "family": "contacts to nitride semiconductors", "design": {"semiconductor": "GaN", "face": "(10-10)", "contact": "RuSb"}, "name": "RuSb on GaN(10-10)", "semiconductor": "GaN", "semiconductor_face": "(10-10)", "contact": "RuSb", "contact_structure": "relaxed from COD 9009912", "contact_space_group": "Pnma", "spin": "none, so any magnetic order is left out", "terminating_element": null, "segregated_element": null, "method": "Periodic cells of alternating semiconductor and contact, each with two interfaces and its own orientation of the contact, which takes the strain. The learned potential PET-MAD chose each cell's endings and arrangement. Our DFT code then relaxed all but the semiconductor's middle in r²SCAN (PAW, 480 eV). A barrier joins r²SCAN's Fermi level to the bulk's HSE06 band edges through the electrostatic potential in that middle, with spin–orbit coupling in the valence edge. It and the interface energy are means of the cell's two interfaces. The interface energy is against the bulk semiconductor and the strained contact, whose strain energy is the learned potential's, at the chemical potentials given, which are in the middle of any range that is left free, and against the pure element for any added atoms. That with no reservoir has each cell at the potentials that favour it least, of those that the two crystals allow. A relaxation has settled once its forces are under 0.12 eV/Å and the next step promises under 0.03 eV, or once they are under 0.35 eV/Å and two steps have gained under 0.03 eV.", "check_against_measurements": {"summary": "This method failed its comparison with measurements on such contacts. Against published electron barriers of 13 contacts on GaN and AlN, it was 1.16 eV off (root mean square), though studies of n-type and p-type layers differ by more than that among themselves. Within one study, the difference between two contacts was 1.00 eV off, which is worse than the 0.42 eV of predicting none. AlGaN₂, BN, most compounds and interface energies are unchecked. That comparison came before the search was made to favour stoichiometric faces, and a rerun of most of its cases was still worse than predicting none. The calculated gaps of GaN and AlN are 3.15 and 5.61 eV, against a measured 3.43 (Liu et al., MRS Proceedings) and 6.02 (Physical Review B 82, 075208, 2010). So these values are this method's, and aren't known to be a real contact's.", "properties": {}}, "notes": ["with one cell, the barrier is that of the arrangement found, and another search could give a different one", "every interface is clean and at 0 K; the search lets the outer 3 to 4 Å of each crystal mix, which for a reactive metal can take up most or all of the contact, as that may be only 11 Å thick", "the search is short and can miss the lowest arrangement, and the barriers have no image lowering or band bending", "the k-mesh is shifted to leave out the zone's centre, so states at a band's very edge aren't sampled; a negative barrier means that the Fermi level lies in the band, and its size is rough", "VASP supplied the band edges' small steps from the k-mesh to the true extrema, and the spin–orbit shift", "in choosing the cells, any more or less N than a stoichiometric face has was priced at whichever end of the semiconductor's range of chemical potentials favours it least"], "electron_barrier_eV": 1.38, "hole_barrier_eV": 1.78, "hse06_band_gap_eV": 3.15, "interface_energy_J_per_m2": 1.82, "interface_energy_with_no_reservoir_J_per_m2": 1.93, "values_are": "means over the cells", "cells_without_a_result": 0, "barrier_standard_error_eV": 0.27, "barrier_standard_error_is": "from the 0.27 eV by which such a contact's cells usually scatter", "chemical_potentials_against_the_elements_eV": {"Ga": -0.65, "N": -0.65, "Ru": -0.15, "Sb": -0.15}, "cells": [{"contact_face": "(001)", "contact_strains_percent": [4.4, -5.8], "area_angstrom2": 66.2, "formula": "Ga64N64Ru18Sb24", "electron_barrier_eV": 1.38, "hole_barrier_eV": 1.78, "interface_energy_J_per_m2": 1.82, "rough_electron_barriers_at_the_semiconductors_upper_and_lower_faces_from_the_field_in_its_middle_eV": [1.28, 1.47], "k_mesh": [4, 4, 1], "largest_force_eV_per_angstrom": 0.098, "relaxation_settled": true, "thickest_mixed_layer_angstrom": 0.0, "contact_atoms": 42, "contact_atoms_over_3.6_angstrom_from_the_semiconductors": 30, "structure_from_the_learned_potential": {"lattice_angstrom": [[3.188, 5.194, 0.0], [-9.565, 5.194, 0.0], [-4.73, -0.119, 35.228]], "species": ["Ru", "Ru", "Ru", "Ru", "Ru", "Ru", "Sb", "Sb", "Sb", "Sb", "Sb", "Sb", "Ga", "N", "N", "Ga", "N", "Ga", "N", "Ga", "N", "N", "Ga", "Ga", "Ga", "Ga", "N", "N", "Ga", "Ga", "N", "N", "N", "N", "Ga", "Ga", "N", "N", "N", "Ga", "N", "Ga", "Ga", "Ga", "Ga", "N", "Ga", "N", "Ga", "N", "Ga", "N", "Ga", "N", "Ga", "N", "Ga", "N", "Ga", "N", "Ga", "N", "Ga", "N", "Ga", "N", "Ga", "N", "Ga", "N", "Ga", "N", "Ga", "N", "Ga", "N", "Ga", "N", "Ga", "N", "Ga", "N", "Ga", "N", "Ga", "N", "Ga", "N", "Ga", "N", "Ga", "N", "Ga", "N", "Ga", "N", "Ga", "N", "Ga", "N", "Ga", "N", "Ga", "N", "Ga", "N", "Ga", "N", "Ga", "Ga", "Ga", "N", "Ga", "N", "N", "N", "Ga", "N", "Ga", "Ga", "N", "N", "N", "Ga", "N", "Ga", "N", "Ga", "Ga", "N", "Ga", "N", "Ga", "Ga", "N", "N", "Ga", "N", "N", "Ga", "Sb", "Sb", "Sb", "Sb", "Sb", "Sb", "Ru", "Ru", "Ru", "Ru", "Ru", "Ru", "Sb", "Sb", "Sb", "Sb", "Sb", "Sb", "Ru", "Ru", "Ru", "Ru", "Ru", "Ru", "Sb", "Sb", "Sb", "Sb", "Sb", "Sb"], "cartesian_positions_angstrom": [[-6.954, 6.097, -14.549], [-4.106, 4.47, -14.385], [-1.067, 2.813, -14.358], [0.868, 5.206, -14.097], [-5.682, 8.693, -14.083], [-2.763, 7.13, -13.962], [1.376, 2.84, -13.193], [-1.601, 5.026, -13.034], [-4.95, 6.419, -12.731], [-8.054, 5.131, -12.39], [-4.452, 2.984, -12.203], [-1.851, 1.792, -12.052], [-1.598, 5.053, -10.213], [-4.773, 3.358, -10.142], [-1.6, 3.117, -10.128], [-4.819, 5.337, -10.109], [1.587, 3.256, -10.114], [1.603, 5.125, -10.031], [-4.775, 8.418, -9.98], [-7.967, 5.086, -9.815], [-3.139, 5.831, -9.282], [-0.067, 5.807, -9.244], [-3.184, 7.798, -9.232], [0.038, 2.585, -9.23], [-6.403, 7.827, -9.226], [-3.2, 2.572, -9.191], [-6.372, 5.871, -9.132], [-0.019, 0.644, -9.131], [-3.175, 5.195, -7.381], [-0.022, 5.169, -7.357], [-3.194, 3.236, -7.378], [-0.009, 3.224, -7.365], [-3.155, 8.422, -7.362], [-6.392, 8.426, -7.33], [-6.354, 5.186, -7.297], [-6.4, 10.37, -7.286], [-1.599, 5.831, -6.449], [-4.753, 5.838, -6.443], [1.56, 5.836, -6.437], [-4.776, 7.8, -6.453], [-7.971, 5.825, -6.424], [-1.597, 2.596, -6.443], [-7.978, 7.786, -6.431], [-1.587, 7.788, -6.428], [-1.596, 5.193, -4.598], [-1.597, 3.236, -4.607], [1.588, 5.192, -4.59], [1.59, 3.238, -4.595], [-4.775, 5.197, -4.593], [-4.78, 3.239, -4.6], [-7.97, 5.188, -4.583], [-4.78, 8.426, -4.605], [-3.188, 2.599, -3.682], [0.0, 5.836, -3.682], [0.0, 2.599, -3.682], [0.0, 0.642, -3.682], [-3.188, 7.792, -3.682], [-3.188, 5.836, -3.682], [-6.377, 7.792, -3.682], [-6.377, 5.836, -3.682], [0.0, 5.196, -1.841], [0.0, 3.239, -1.841], [0.0, 0.002, -1.841], [-6.377, 8.433, -1.841], [-3.188, 5.196, -1.841], [-3.188, 3.239, -1.841], [-6.377, 5.196, -1.841], [-3.188, 8.433, -1.841], [-1.594, 2.599, -0.92], [1.594, 5.836, -0.92], [1.594, 2.599, -0.92], [-7.971, 5.836, -0.92], [-4.783, 2.599, -0.92], [-1.594, 5.836, -0.92], [-4.783, 7.792, -0.92], [-4.783, 5.836, -0.92], [1.594, 5.196, 0.92], [1.594, 3.239, 0.92], [-7.971, 5.196, 0.92], [-4.783, 8.433, 0.92], [-1.594, 5.196, 0.92], [-1.594, 3.239, 0.92], [-4.783, 5.196, 0.92], [-4.783, 3.239, 0.92], [0.0, 2.599, 1.841], [0.0, 0.642, 1.841], [-6.377, 7.792, 1.841], [-6.377, 5.836, 1.841], [-3.188, 2.599, 1.841], [0.0, 5.836, 1.841], [-3.188, 7.792, 1.841], [-3.188, 5.836, 1.841], [0.0, 0.002, 3.682], [-6.377, 8.433, 3.682], [-6.377, 5.196, 3.682], [-3.188, 8.433, 3.682], [0.0, 5.196, 3.682], [0.0, 3.239, 3.682], [-3.188, 5.196, 3.682], [-3.188, 3.239, 3.682], [1.6, 2.605, 4.601], [-7.971, 5.841, 4.598], [-4.788, 7.791, 4.591], [-4.782, 5.835, 4.609], [-1.589, 2.589, 4.579], [1.596, 5.828, 4.614], [-4.788, 2.599, 4.584], [-1.596, 5.838, 4.595], [-1.591, 5.187, 6.418], [-7.975, 5.201, 6.424], [-4.784, 5.2, 6.443], [-1.579, 3.231, 6.419], [1.605, 5.204, 6.46], [-4.801, 8.437, 6.437], [-4.806, 3.245, 6.434], [1.612, 3.246, 6.46], [-3.189, 2.588, 7.271], [-0.022, 5.836, 7.345], [-3.22, 7.782, 7.323], [0.015, 2.588, 7.331], [-6.389, 5.845, 7.357], [-3.172, 5.834, 7.363], [0.03, 0.631, 7.386], [-6.368, 7.805, 7.393], [-3.167, 3.258, 9.103], [-6.411, 5.183, 9.163], [-0.009, 3.278, 9.177], [-3.17, 5.195, 9.201], [0.035, 5.226, 9.207], [-3.289, 8.407, 9.191], [-6.379, 10.4, 9.266], [-6.339, 8.433, 9.302], [-1.596, 2.506, 9.932], [-1.599, 7.846, 9.94], [1.601, 5.842, 10.025], [-4.798, 5.718, 10.055], [1.56, 2.73, 10.157], [-1.572, 5.911, 10.177], [-7.95, 5.944, 10.169], [-4.795, 7.64, 10.223], [-5.012, 4.291, 11.973], [-7.605, 5.479, 12.216], [-1.338, 5.919, 12.362], [-1.937, 2.923, 12.503], [1.402, 3.699, 12.791], [-4.707, 7.352, 13.074], [-3.282, 4.975, 13.705], [0.711, 6.054, 13.986], [-5.898, 9.551, 13.942], [-2.206, 7.711, 14.068], [-7.303, 6.951, 14.388], [-0.695, 3.47, 14.648], [-6.52, 4.561, 15.367], [-0.172, 1.106, 15.47], [-3.278, 2.897, 15.501], [-6.191, 8.462, 16.332], [0.178, 5.059, 16.538], [-3.096, 6.71, 16.339], [-5.633, 6.109, 17.317], [0.982, 2.611, 17.254], [-2.435, 4.433, 17.347], [-4.004, 8.686, 17.886], [2.57, 5.208, 17.898], [-0.885, 7.026, 17.933], [-7.824, 5.851, 18.854], [-1.425, 2.404, 18.659], [-4.691, 4.176, 18.813], [-4.99, 7.15, 19.82], [1.438, 3.667, 19.645], [-1.651, 5.518, 19.826]]}, "structure_relaxed_in_r2scan": {"lattice_angstrom": [[3.188, 5.194, 0.0], [-9.565, 5.194, 0.0], [-4.77, -0.142, 35.27]], "species": ["Ru", "Ru", "Ru", "Ru", "Ru", "Ru", "Sb", "Sb", "Sb", "Sb", "Sb", "Sb", "Ga", "N", "N", "Ga", "N", "Ga", "N", "Ga", "N", "N", "Ga", "Ga", "Ga", "Ga", "N", "N", "Ga", "Ga", "N", "N", "N", "N", "Ga", "Ga", "N", "N", "N", "Ga", "N", "Ga", "Ga", "Ga", "Ga", "N", "Ga", "N", "Ga", "N", "Ga", "N", "Ga", "N", "Ga", "N", "Ga", "N", "Ga", "N", "Ga", "N", "Ga", "N", "Ga", "N", "Ga", "N", "Ga", "N", "Ga", "N", "Ga", "N", "Ga", "N", "Ga", "N", "Ga", "N", "Ga", "N", "Ga", "N", "Ga", "N", "Ga", "N", "Ga", "N", "Ga", "N", "Ga", "N", "Ga", "N", "Ga", "N", "Ga", "N", "Ga", "N", "Ga", "N", "Ga", "N", "Ga", "N", "Ga", "Ga", "Ga", "N", "Ga", "N", "N", "N", "Ga", "N", "Ga", "Ga", "N", "N", "N", "Ga", "N", "Ga", "N", "Ga", "Ga", "N", "Ga", "N", "Ga", "Ga", "N", "N", "Ga", "N", "N", "Ga", "Sb", "Sb", "Sb", "Sb", "Sb", "Sb", "Ru", "Ru", "Ru", "Ru", "Ru", "Ru", "Sb", "Sb", "Sb", "Sb", "Sb", "Sb", "Ru", "Ru", "Ru", "Ru", "Ru", "Ru", "Sb", "Sb", "Sb", "Sb", "Sb", "Sb"], "cartesian_positions_angstrom": [[-6.888, 6.009, -14.53], [-4.189, 4.415, -14.355], [-1.295, 2.847, -14.393], [0.933, 5.145, -14.269], [-5.793, 8.779, -14.182], [-2.798, 7.104, -13.965], [1.368, 2.829, -13.163], [-1.52, 5.054, -13.005], [-4.96, 6.437, -12.707], [-8.11, 5.132, -12.412], [-4.493, 2.963, -12.198], [-1.866, 1.752, -12.085], [-1.586, 5.044, -10.206], [-4.768, 3.382, -10.141], [-1.608, 3.117, -10.122], [-4.812, 5.37, -10.116], [1.589, 3.281, -10.071], [1.598, 5.14, -9.999], [-4.778, 8.43, -9.955], [-7.959, 5.096, -9.825], [-3.129, 5.847, -9.282], [-0.071, 5.823, -9.226], [-3.177, 7.812, -9.232], [0.034, 2.597, -9.227], [-6.406, 7.839, -9.209], [-3.204, 2.587, -9.191], [-6.37, 5.885, -9.127], [-0.008, 0.656, -9.128], [-3.174, 5.202, -7.392], [-0.022, 5.174, -7.357], [-3.194, 3.244, -7.368], [-0.011, 3.232, -7.35], [-3.154, 8.43, -7.353], [-6.388, 8.436, -7.308], [-6.353, 5.193, -7.307], [-6.392, 10.377, -7.291], [-1.6, 5.836, -6.444], [-4.75, 5.843, -6.443], [1.564, 5.84, -6.433], [-4.774, 7.804, -6.45], [-7.966, 5.833, -6.418], [-1.598, 2.599, -6.443], [-7.978, 7.793, -6.429], [-1.587, 7.792, -6.428], [-1.596, 5.193, -4.6], [-1.598, 3.238, -4.6], [1.588, 5.193, -4.593], [1.59, 3.241, -4.586], [-4.775, 5.198, -4.599], [-4.779, 3.241, -4.593], [-7.97, 5.189, -4.586], [-4.778, 8.429, -4.596], [-3.188, 2.599, -3.682], [0.0, 5.836, -3.682], [0.0, 2.599, -3.682], [0.0, 0.642, -3.682], [-3.188, 7.792, -3.682], [-3.188, 5.836, -3.682], [-6.377, 7.792, -3.682], [-6.377, 5.836, -3.682], [0.0, 5.196, -1.841], [0.0, 3.239, -1.841], [0.0, 0.002, -1.841], [-6.377, 8.433, -1.841], [-3.188, 5.196, -1.841], [-3.188, 3.239, -1.841], [-6.377, 5.196, -1.841], [-3.188, 8.433, -1.841], [-1.594, 2.599, -0.92], [1.594, 5.836, -0.92], [1.594, 2.599, -0.92], [-7.971, 5.836, -0.92], [-4.783, 2.599, -0.92], [-1.594, 5.836, -0.92], [-4.783, 7.792, -0.92], [-4.783, 5.836, -0.92], [1.594, 5.196, 0.92], [1.594, 3.239, 0.92], [-7.971, 5.196, 0.92], [-4.783, 8.433, 0.92], [-1.594, 5.196, 0.92], [-1.594, 3.239, 0.92], [-4.783, 5.196, 0.92], [-4.783, 3.239, 0.92], [0.0, 2.599, 1.841], [0.0, 0.642, 1.841], [-6.377, 7.792, 1.841], [-6.377, 5.836, 1.841], [-3.188, 2.599, 1.841], [0.0, 5.836, 1.841], [-3.188, 7.792, 1.841], [-3.188, 5.836, 1.841], [0.0, 0.002, 3.682], [-6.377, 8.433, 3.682], [-6.377, 5.196, 3.682], [-3.188, 8.433, 3.682], [0.0, 5.196, 3.682], [0.0, 3.239, 3.682], [-3.188, 5.196, 3.682], [-3.188, 3.239, 3.682], [1.6, 2.606, 4.604], [-7.97, 5.844, 4.588], [-4.787, 7.791, 4.594], [-4.78, 5.838, 4.604], [-1.59, 2.592, 4.584], [1.597, 5.832, 4.608], [-4.786, 2.601, 4.589], [-1.594, 5.841, 4.587], [-1.584, 5.194, 6.42], [-7.968, 5.202, 6.42], [-4.773, 5.208, 6.449], [-1.574, 3.237, 6.416], [1.609, 5.211, 6.464], [-4.795, 8.438, 6.433], [-4.797, 3.254, 6.428], [1.618, 3.254, 6.455], [-3.185, 2.599, 7.285], [-0.017, 5.846, 7.342], [-3.208, 7.786, 7.326], [0.022, 2.598, 7.336], [-6.386, 5.853, 7.338], [-3.156, 5.84, 7.358], [0.039, 0.644, 7.369], [-6.365, 7.807, 7.392], [-3.16, 3.27, 9.104], [-6.382, 5.201, 9.161], [0.003, 3.293, 9.168], [-3.159, 5.208, 9.224], [0.037, 5.241, 9.218], [-3.267, 8.43, 9.171], [-6.357, 10.414, 9.255], [-6.329, 8.452, 9.285], [-1.582, 2.509, 9.92], [-1.591, 7.873, 9.96], [1.62, 5.848, 9.998], [-4.784, 5.746, 10.003], [1.574, 2.756, 10.157], [-1.555, 5.93, 10.21], [-7.928, 5.962, 10.157], [-4.777, 7.624, 10.16], [-5.108, 4.076, 12.14], [-7.639, 5.452, 12.197], [-1.347, 5.922, 12.43], [-1.995, 2.924, 12.475], [1.436, 3.709, 12.756], [-4.749, 7.307, 13.051], [-3.31, 4.974, 13.727], [0.688, 6.087, 14.02], [-5.907, 9.543, 13.934], [-2.128, 7.691, 14.299], [-7.36, 6.896, 14.378], [-0.635, 3.367, 14.564], [-6.666, 4.463, 15.395], [-0.236, 1.018, 15.524], [-3.105, 3.082, 15.592], [-6.259, 8.412, 16.29], [0.126, 4.976, 16.515], [-3.436, 6.299, 16.218], [-5.841, 6.065, 17.338], [0.958, 2.52, 17.242], [-2.615, 4.306, 17.854], [-4.095, 8.552, 17.836], [2.491, 5.12, 17.941], [-1.278, 6.913, 17.491], [-7.941, 5.728, 18.933], [-1.429, 2.261, 18.71], [-4.934, 4.002, 18.848], [-5.128, 7.054, 19.837], [1.339, 3.571, 19.646], [-1.5, 5.857, 19.885]]}}], "notes_on_the_results": {"notes": ["the search could add or remove atoms at the chemical potentials given, as if from a reservoir, and the interface energy includes what that gained; had the two crystals been their only source, with pure elements left over, the same cells would give 1.93 J/m², or less if those elements reacted in turn"]}, "run_times": ["structure search with the learned potential PET-MAD (170 atoms): 1,022 s on 16 vCPUs (AMD EPYC).", "r²SCAN relaxation in our DFT code (170 atoms): 483 s on 16 vCPUs (AMD EPYC).", "r²SCAN single point in our DFT code (170 atoms): 850 s on 16 vCPUs (AMD EPYC)."]}